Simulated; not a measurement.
{"material": "amorphous Al₀.₈Nd₀.₂O₁.₅ on GaN", "family": "amorphous insulators on GaN and silicon carbide", "design": {"channel": "GaN", "host": "Al", "guest": "Nd", "share": 0.2, "nitrogen": 0}, "what": "band alignment of amorphous Al₀.₈Nd₀.₂O₁.₅ on GaN(0001)", "method": "The line-up is the mean of 10 stacks in r²SCAN, and the insulator's edges are the median of 6 vibrating cells in dielectric-dependent PBE0. All were quenched with the learned potential PET-MAD. The channel's edges are HSE06's, with spin–orbit coupling. The code is our DFT code, but for the channel's lattice and spin–orbit shift and the permittivity, which are VASP's. The interfaces are abrupt, with no interlayer. A stack has a gap if r²SCAN gives it over 0.3 eV at its one k-point. The others are averaged in, and the barriers are unsound if they are the majority. VASP is version 6.6.1, in our patched build r9 for the channel, and our patched build r10 for the permittivity. Stacks and cells of the glass are tested by their structures, with limits of our own, and those that fail are left out of the means. A stack fails if no chain of bonds leads through its insulator, if it holds a molecule of N₂, or if it partly crystallised. A cell of the glass fails for either of the last two reasons, and also counts as partly crystallised if neighbouring cations' bond-order vectors q₆ overlap by over 0.5 on average. One with a bond between two anions is also run in r²SCAN on 2×2×2 k-points, and fails unless it has a gap of at least 0.5 eV there. Any that fail several tests are counted under only one. The method's own check against measurements was made without these tests. PET-MAD gives forces in two ways, as the gradient of its energy and by a quicker direct prediction, which needn't agree with it. The glass alone was quenched with the gradient. The stacks, and the glasses in the method's own check against measurements, were quenched with the direct forces. On average, the middles of the stacks' films are 93% as dense as the glass. The optical permittivity is from r²SCAN in VASP.", "check_against_measurements": {"summary": "Barriers for holes were compared with 18 photoemission values from three groups, mostly of simple oxides on GaN. A change of insulator within one group's values was 0.63 eV off, against 1.03 eV for predicting no change, but among the metal oxides alone it was hardly better than predicting no change. Barriers for electrons failed the same check (1.6 eV off, no better than no change), and oxynitrides, the interface's own dipole and the other properties are unchecked.", "properties": {"barrier for holes": {"bar": "missed, with an error in a change of 0.63 eV, where 0.5 was allowed and predicting no change gives 1.03", "least_change_taken_as_resolved": "0.65 eV"}}, "failed": {"barrier for electrons": "an error in a change of 1.63 eV, against a bar of 0.50 and 1.60 for predicting no change"}}, "known_limit": "Against 12 measured cases on GaN and SiC, ten of this method's conduction edges were within about 0.8 eV, as often high as low. MgO's was about 3 eV too low, and that of an oxide of Al and Ti 1.5 eV too high. So a change in the barrier for electrons between insulators was no better than predicting none. Where our DFT code holds a lanthanide's 4f shell in the core, it uses pslibrary's PAW files with an added f projector. That projector was set by agreement with VASP, so a repeat in VASP isn't wholly independent.", "caveats": ["The learned potential treated Nd as La. DFT has Nd with its 4f shell in the core, so the edges leave out any 4f levels.", "By our own rule, a cell is partly crystallised if its cations' strongest Bragg peak is over half a perfect crystal's. Glassy ones have 0.15 to 0.4 of it, and some lie between.", "The hybrid's gaps of these glasses can miss those of real films by about 2 eV either way. Silica's is 9.9 eV against a measured 8.9 (Afanas'ev and Stesmans, 2000), and MgO's barriers on GaN are 2.3 eV for holes and 0.1 for electrons, against a measured 1.2 and 2.8 (Supardan and colleagues, 2019)."], "against_photoemission": "This very pair wasn't compared. In the check's Al₂O₃ on GaN, the insulator's conduction edge over the channel's valence edge is 0.13 eV above the median of 3 series of measurements (whose values span 0.8 eV), and the barrier for holes is within 0.1 eV of the median of 2 series of measurements (whose values span 0.8 eV). This design may miss by another amount.", "percent_of_stacks_with_a_gap": 100.0, "channel_gap_ev": 3.154, "values": {"electron_barrier_ev": 2.072, "hole_barrier_ev": 1.303, "insulator_gap_ev": 6.53, "density_g_cm3": 3.902, "optical_permittivity": 2.962}, "standard_errors_of_sampling": {"electron_barrier_ev": 0.162, "hole_barrier_ev": 0.147, "insulator_gap_ev": 0.147, "density_g_cm3": 0.022, "optical_permittivity": 0.014}, "tests_of_the_structures": {"stacks": {"calculated": 10, "passed": 10}, "cells_of_the_glass": {"calculated": 6, "passed": 6}}, "definitions": "The barrier for holes is the channel's valence edge less the insulator's, and that for electrons is the insulator's conduction edge less the channel's. By our own rule, the glass's valence edge passes over one filled level for every 20 anions, which in oxides usually puts it 0.2 to 0.7 eV under the highest, and with nitrogen can put it further. Its conduction edge passes over up to as many empty levels that are spread over fewer than ten atoms.", "run_times": ["r²SCAN and HSE06 on the channel's crystal in our DFT code (4 atoms): 11 s on 16 vCPUs (Intel Xeon).", "melt and quench of the insulator on the channel with PET-MAD, 10 runs (302 atoms): 724 to 2,618 s each on 16 vCPUs (AMD EPYC, Intel Xeon).", "r²SCAN relaxation of the stack in our DFT code, 10 runs (392 atoms): 469 to 1,526 s each on 16 vCPUs (AMD EPYC, Intel Xeon).", "melt, quench and vibrations of the glass with PET-MAD, on its energy's gradient, 6 runs (115 atoms): 3,627 to 3,780 s each on 4 vCPUs (AMD EPYC).", "r²SCAN relaxation of the glass in our DFT code, 6 runs (115 atoms): 89 to 259 s each on 16 vCPUs (AMD EPYC, Intel Xeon).", "levels of the glass in our DFT code, once with HSE06 and twice with dielectric-dependent PBE0, 6 runs (115 atoms): 187 to 469 s each on 16 vCPUs (AMD EPYC, Intel Xeon)."]}